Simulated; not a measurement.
{"formula": "ZnMn2S4", "space_group": "Fd-3m", "property": "Raman spectrum", "method": {"name": "harmonic modes at Γ, from force constants by displacements in r²SCAN", "program": "The DFT code, with our own scripts for the modes and their symmetries", "known_error": "In our tests on 8 metals, half of 23 measured Raman lines were met within 2.1%, but three were 13 to 15% off."}, "notes": ["Only a few kinds of bond are examined in naming a mode's motion, so it may also stretch others.", "The lines' areas aren't calculated.", "Scattering by magnons is left out.", "The k-points can move a metal's low modes far: in our tests a denser mesh raised one by half in one metal, and made a large imaginary one real in another.", "The remaining notes are on the crystal's structure and ground state.", "Without a U, r²SCAN can turn an insulating sulfide or selenide with moments into a metal, as r²SCAN did GaV₄S₈ in our tests, though most such metals had no gap in HSE06 either.", "r²SCAN can give a metal moments that are too large, or that the real one lacks, and can choose the wrong order."], "caution": "Some of these results are doubtful; see the notes after them.", "values": {"lines_allowed_by_symmetry": 5, "strongest_line_cm-1": null, "strongest_line_percent_of_area": null, "strongest_line_efficiency_1e-9_per_cm_per_sr": null, "total_efficiency_1e-9_per_cm_per_sr": null, "lines": [{"frequency_cm-1": 97, "symmetry": "T2g", "kinetic_energy_and_motion": "Zn 64%, S 36%"}, {"frequency_cm-1": 184, "symmetry": "Eg", "kinetic_energy_and_motion": "S 100%"}, {"frequency_cm-1": 198, "symmetry": "T2g", "kinetic_energy_and_motion": "S 72%, Zn 28%"}, {"frequency_cm-1": 290, "symmetry": "T2g", "kinetic_energy_and_motion": "S 92%; stretches Zn–S and Mn–S"}, {"frequency_cm-1": 362, "symmetry": "A1g", "kinetic_energy_and_motion": "S 100%; stretches Zn–S and Mn–S"}], "optical_modes_by_where_symmetry_allows_them": {"Raman": "A1g + Eg + 3T2g", "infrared": "4T1u", "neither Raman nor infrared": "2A2u + 2Eu + T1g + 2T2u"}}, "structure": {"origin_choice": 2, "cell": {"a": 10.114}, "sites": [["Zn", "8a", 0.125, 0.125, 0.125], ["Mn", "16d", 0.5, 0.5, 0.5], ["S", "32e", 0.2579, 0.2579, 0.2579]], "relaxed_in": "r²SCAN", "starting_structure": "a calculated one from the Materials Project"}, "ground_state": {"method": "r²SCAN", "program": "dft", "energy_above_hull_meV_per_atom": 39, "magnetic_order": "ferromagnetic"}, "notes_on_the_results": {"notes": ["In r²SCAN the crystal has no gap, so any laser would be in resonance.", "A separate calculation of its harmonic spectrum, by frozen waves, found no imaginary mode at its own wavevectors.", "The remaining notes are on the crystal's structure and ground state.", "The Mn ions lie on a symmetry axis and, by a rough count from the net moment, may have their d level partly filled, and no run started from a Jahn–Teller distortion that alternates from ion to ion. So r²SCAN could have missed a gap that needs such a distortion, or an order of the orbitals or charges."]}, "run_times": {"this_property": ["r²SCAN finite-difference Γ-point phonons with their ground state (14 atoms, 7×7×7 k-mesh, spin-polarised): 2.9 min on 16 vCPUs (AMD EPYC)."]}}